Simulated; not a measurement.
{"formula": "Pb(SCN)Cl", "space_group": "Pnma", "property": "band gap", "method": {"name": "HSE06, without phonons or spin–orbit coupling, but for the values that name the coupling", "program": "dft", "known_error": "In our tests on ten halides of Tl or Pb, HSE06 without spin–orbit coupling missed the measured gap by 0.3 eV on average, either way."}, "notes": ["The change that spin–orbit coupling makes to the gap is from HSE06 made self-consistent with it.", "In our tests on five halides of Tl or Pb, HSE06's gap with the coupling was 0.4 to 1.0 eV narrower than the measured one."], "values": {"band_gap_eV": 4.02, "gap_type": "direct", "valence_top_at": "Γ", "conduction_bottom_at": "Γ", "least_direct_gap_eV": 4.02, "band_gap_with_spin_orbit_eV": 3.34, "gap_type_with_spin_orbit": "indirect", "least_direct_gap_with_spin_orbit_eV": 3.38}, "structure": {"cell": {"a": 10.133, "b": 4.225, "c": 9.853}, "sites": [["Pb", "4c", 0.1957, 0.25, 0.0728], ["C", "4c", 0.0193, 0.25, 0.6405], ["N", "4c", 0.1295, 0.25, 0.6032], ["S", "4c", 0.3659, 0.25, 0.8092], ["Cl", "4c", 0.4026, 0.25, 0.3978]], "relaxed_in": "r²SCAN", "starting_structure": "a measured one from the Crystallography Open Database"}, "ground_state": {"method": "r²SCAN", "program": "dft", "energy_above_hull_meV_per_atom": 174, "band_gap_eV": 3.44, "band_gap_with_spin_orbit_eV": 2.83, "magnetic_order": "none"}, "run_times": {"this_property": ["HSE06 single point with band energies, 2 runs (20 atoms): 10 s (8 k-points, bands at 1 k-point) and 22 s (12 k-points, bands at 4 k-points) on 16 vCPUs (AMD EPYC).", "HSE06+SOC single point with band energies (20 atoms, 8 k-points, bands at 1 k-point): 58 s on 16 vCPUs (AMD EPYC).", "Together these used 24 vCPU-minutes."]}}